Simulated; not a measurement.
{"formula": "Rb2LiGaAs2", "space_group": "Ibam", "property": "relaxed structure and formation energy", "method": {"name": "r²SCAN+rVV10", "program": "dft"}, "notes": ["A learned potential took the relaxation's first steps, and DFT finished it. No distortion of lower symmetry was looked for, except any that an order of spins or orbitals brings, so the crystal may be unstable against one.", "The hull is built from a list of measured and predicted phases of these elements, in the same method. Most of those were relaxed by a learned potential and then loosely by DFT, which in a few left the potential's cell as it was.", "The gap in r²SCAN+rVV10 is typically 20 to 30% too narrow, by our tests."], "structure": {"cell": {"a": 6.392, "b": 15.546, "c": 6.399}, "sites": [["Rb", "8j", 0.232, 0.1723, 0], ["Li", "4a", 0, 0, 0.25], ["Ga", "4b", 0.5, 0, 0.25], ["As", "8j", 0.2234, 0.4129, 0]], "relaxed_in": "r²SCAN+rVV10", "before_relaxation": {"source": "a calculated one, made by putting other elements into a structure from the Materials Project or the Crystallography Open Database and relaxing it with the learned potential PET-OMat", "space_group": "Ibam", "cell": {"a": 6.488, "b": 15.938, "c": 6.529}, "sites": [["Rb", "8j", 0.2325, 0.1695, 0], ["Li", "4a", 0, 0, 0.25], ["Ga", "4b", 0.5, 0, 0.25], ["As", "8j", 0.2231, 0.4136, 0]]}}, "values": {"formation_energy_eV_per_atom": -0.697, "energy_above_hull_meV_per_atom": 0, "cohesive_energy_eV_per_atom": 2.77, "band_gap_eV": 1.46, "gap_is_direct": false, "least_direct_gap_eV": 1.57, "density_g_per_cm3": 4.15, "volume_Å3_per_atom": 26.49, "magnetic_order": "none", "dimensions_of_bonding": 3, "is_polar": false, "nearest_neighbours_Å": {"Ga–As": 2.54, "Li–As": 2.74, "Rb–As": 3.41}, "neighbours": {"Rb": "5 As at 3.41 to 3.74 Å, 2 Li at 3.45 Å and 2 Ga at 3.56 Å [1 more As at 4.04 Å]", "Li": "4 As at 2.74 Å, 2 Ga at 3.20 Å and 2 Li at 3.20 Å [LiAs₄ tetrahedron, angles 100 to 121°]", "Ga": "4 As at 2.54 Å, 2 Li at 3.20 Å and 2 Ga at 3.20 Å [GaAs₄ tetrahedron, angles 102 to 115°]", "As": "2 Ga at 2.54 Å, 2 Li at 2.74 Å and 5 Rb at 3.41 to 3.74 Å"}, "lowest_mixture_of_other_formulas": [{"formula": "Rb2GaAs2", "space_group": "P2_1/c", "share_of_atoms": 0.476, "formation_energy_eV_per_atom": -0.61, "structure_is_from": "the Materials Project"}, {"formula": "Li3As", "space_group": "P6_3/mmc", "share_of_atoms": 0.222, "formation_energy_eV_per_atom": -0.815, "structure_is_from": "the Materials Project"}, {"formula": "Rb3Ga2As2", "space_group": "Immm", "share_of_atoms": 0.222, "formation_energy_eV_per_atom": -0.521, "structure_is_from": "Alexandria"}, {"formula": "Rb6GaAs3", "space_group": "P2_1/m", "share_of_atoms": 0.079, "formation_energy_eV_per_atom": -0.564, "structure_is_by_analogy": true}], "energy_above_that_mixture_meV_per_atom": -65}, "notes_on_the_results": {"notes": ["Through its 4 As, Li shares edges with 2 Li and 2 Ga, and corners with 4 Ga. Through its 4 As, Ga shares edges with 2 Li and 2 Ga, and corners with 4 Li. That count leaves out Rb.", "The formation energy is relative to bcc Rb, bcc Li, α-Ga and grey As.", "Another structure of this formula, one built by analogy with a form of Na₂LiGaAs₂, in space group Cmce, lies 4 meV per atom below the crystal, which counts as a tie, and has nearly the same volume.", "No moments survive from a start with parallel spins.", "The band gap is indirect, from the zone-boundary point k = (0, 1, 0) to a point near k = (0.5, 0.42, 0.42). The least direct gap lies at Γ. Here k is in the reciprocal axes of the conventional cell."], "on_the_method": {"known_error": "On compounds with a large volume per atom in our tests, it missed measured formation enthalpies by 0.06 eV per atom and volumes by 1.7% on average. Its competing phases and elements may have used any of our builds. Put on one zero, their energies agreed within 0.13 meV per atom in nine of ten, but about one magnetic run in fifty ended in another state."}}, "run_times": {"relaxation_and_ground_state": ["The learned potential PET-MAD, first guess at the structure, which DFT may not use (12 atoms): 18 s on 4 vCPUs (AMD EPYC).", "r²SCAN+rVV10 single point, 2 runs (12 atoms): 22 s (32 k-points, spin-polarised) and 33 s (120 k-points) on 4 vCPUs (Intel Xeon).", "r²SCAN+rVV10 relaxation (12 atoms, 32 k-points, 5 steps): 21 s on 4 vCPUs (Intel Xeon).", "r²SCAN+rVV10 single point with band energies (12 atoms, 32 k-points, bands at 47 k-points): 9 s on 16 vCPUs (AMD EPYC).", "r²SCAN+rVV10 single point with band energies, 2 runs (12 atoms, 32 k-points): 18 s (bands at 15 k-points) and 21 s (bands at 23 k-points) on 4 vCPUs (Intel Xeon).", "Together these used 11 vCPU-minutes."]}}